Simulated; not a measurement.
{"formula": "YFeRhGe2", "space_group": "I-4m2", "property": "altermagnetism and spin splitting", "method": {"name": "r²SCAN", "program": "dft", "known_error": "Its classing of a given order agreed with a second analysis for all 137 antiferromagnets in our tests, so it is as sure as the calculated order and structure."}, "notes": ["In the calculated order, spins are opposed in all of the Fe–Fe pairs at 4.05 Å and in none at 5.73 Å. The real crystal's pattern can be another.", "The remaining notes are on the crystal's structure and ground state.", "r²SCAN puts the magnetic metals Cr, Fe and Co too low in energy beside many of their compounds, so one that has been made can seem unstable, most of all where that element is among its competing phases.", "r²SCAN can give a metal moments that are too large, or that the real one lacks, and can choose the wrong order."], "caution": "The crystal's structure or ground state is in some doubt; see the notes after the results.", "values": {"is_altermagnet": false, "largest_spin_moment_within_a_sphere_μB": 2.86}, "structure": {"cell": {"a": 4.051, "c": 10.496}, "sites": [["Y", "2a", 0, 0, 0], ["Fe", "2c", 0, 0.5, 0.25], ["Rh", "2d", 0, 0.5, 0.75], ["Ge", "4e", 0, 0, 0.3807]], "relaxed_in": "r²SCAN", "starting_structure": "a calculated one from the Open Quantum Materials Database"}, "ground_state": {"method": "r²SCAN", "program": "dft", "energy_above_hull_meV_per_atom": 48, "magnetic_order": "antiferromagnetic"}, "notes_on_the_results": {"notes": ["It isn't an altermagnet, since a translation takes one spin's atoms to the other's, which makes the two spins' bands the same at every k-point. None of the orders that were searched is one.", "The remaining notes are on the crystal's structure and ground state.", "In its magnetic order, a distortion strains the crystal by up to 1.0%, which is averaged out in the structure that is given."]}}